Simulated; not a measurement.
{"material": "amorphous SiO₂/largely crystalline HfO₂ with an oxide layer of 75% Nb and 25% Be", "family": "dipole layers between amorphous silica and largely crystalline hafnia", "design": {"dopant": "Nb", "codopant": "Be", "share": 25}, "added_cations_1e14_per_cm2": {"Be": 1.81, "Nb": 5.44}, "method": "Learned potentials made this structure. NEP89 quenched the two films, and PET-MAD relaxed them, and then, with every mass set to 25 u, melted the middle of the stack at 5000 K, held it at 3200 K for 4.5 ps, cooled it to 1400 K in 9 ps and then to 100 K, and relaxed it. r²SCAN at 500 eV (PAW, Γ point, dipole correction) then relaxed it for up to 12 steps, towards 0.12 eV/Å. Atoms tagged 0 stayed where the potentials put them, and those tagged 2 moved as one body. The undoped stacks' and crystalline oxides' values were calculated beforehand in the DFT code, with the same PAW files. A threshold shift is the vacuum step of a blank, which is the same stack with a layer of HfO₂, less this stack's.", "check_against_measurements": "This method missed its check: for six elements, differences between mean shifts were 0.32 V off, where 0.25 was allowed and predicting no change gives 0.44. That supports a large change's direction, and not its size. The other quantities are unchecked. No measured shift was compared for Be. No measured shift was compared for Nb.", "limits": "There is no silicon channel, gate metal or fixed charge, and the layer was put at the interface by hand. The potentials have no explicit long-range electrostatics. PET-MAD's energies favour large dipoles more than r²SCAN's do, so it probably exaggerates differences between layers. The slab's free faces can set its gap. The melt's height is fixed by an assumed volume for each oxide, which the added thickness mostly repeats.", "note": "This is one small glass. Its step scatters from glass to glass by 0.6 to 1.2 V, depending on the layer, so only the mean of many is a prediction. A state's shares are as the DFT code divides it among the atoms, and another division would give other shares.", "zero_of_the_shifts": "The blank only adds HfO₂ to HfO₂, which should shift nothing, yet its vacuum step lies 0.26 ± 0.05 V from that of the stack with no layer, for an unknown cause. So the zero of these shifts is unsure by about that much, and those from the blank were mostly more negative than the measured ones. This layer's mean shift is negative from the blank and positive from the stack with no layer, so the calculation doesn't show which way it moves a threshold.", "threshold_shift_of_all_cells_V": {"mean": -0.161, "standard_error": 0.064, "cells": 128, "mean_from_the_stack_with_no_layer": 0.104}, "r2SCAN": {"vacuum_step_hafnia_less_silica_eV": -0.006, "slab_gap_eV": 2.959, "highest_filled_state_shares": {"Si": 0.0, "O": 0.94, "Hf": 0.05, "Nb": 0.0, "Be": 0.0}, "lowest_empty_state_shares": {"Si": 0.01, "O": 0.31, "Hf": 0.03, "Nb": 0.65, "Be": 0.0}, "threshold_shift_V": -0.39, "largest_force_left_eV_per_angstrom": 0.116, "dopants": {"Be": {"effective_coordination_number": 3.19, "oxygen_bond_angstrom": 1.562, "share_of_its_oxygens_on_Si": 0.43, "share_of_its_oxygens_on_Hf": 0.57}, "Nb": {"effective_coordination_number": 5.02, "oxygen_bond_angstrom": 1.933, "share_of_its_oxygens_on_Si": 0.36, "share_of_its_oxygens_on_Hf": 0.61}}, "Si_O_Si_bridges": 42, "oxygens_on_one_Si": 12, "O_O_bonds": 0}, "structure_from_the_learned_potentials": {"cell_angstrom": [10.5, 10.5, 30.0], "elements": "Si O O Si Si Si Si O O Si Si O Si O O O O O O Si O O Si O O O O Si O Si O Si O O O O O O Si O O O Si O Si O Si Si O Si O Si Si O O Si O O O O O O O Si O Si O O O O O O O O O O Hf O O O O O O Hf Hf O Hf Hf Hf Hf O Hf O O Hf Hf Hf O O O O O O Hf Hf O O O O O O O Hf O O Hf O O O O O Hf O Hf O O O O O O O Hf O Hf O Hf Hf O O O Hf O Hf Hf O O Nb O O O Nb O Nb O Nb O O Be O O Nb O O Nb O O O Be O", "tags": "1110011111001010100011011001101010001010101110000111001010011011011101011112112112111111121112112111212211211121221112212111221212211211211122111111111111111111111111111", "positions_angstrom": [[7.765, 0.657, 13.104], [3.666, 3.688, 10.905], [4.093, 7.45, 11.157], [3.596, 3.694, 6.575], [5.059, 10.08, 8.394], [8.24, 3.39, 12.247], [2.807, 6.718, 11.777], [8.315, 0.143, 11.685], [9.669, 2.898, 12.792], [0.517, 8.374, 13.191], [6.963, 6.134, 8.162], [6.933, 4.547, 8.452], [9.482, 9.783, 10.958], [4.485, 0.013, 5.184], [4.063, 1.875, 15.361], [4.47, 0.942, 7.698], [0.437, 9.147, 14.664], [0.477, 1.61, 7.842], [4.698, 9.013, 7.247], [1.615, 8.083, 7.033], [3.318, 5.589, 12.8], [10.273, 5.815, 9.297], [4.222, 6.594, 6.528], [0.49, 4.614, 11.567], [8.115, 3.636, 10.668], [10.227, 4.294, 7.184], [6.672, 10.283, 8.561], [4.77, 8.898, 11.196], [3.706, 4.773, 15.301], [5.058, 1.201, 6.181], [7.609, 4.455, 13.27], [3.952, 9.093, 5.783], [10.063, 0.066, 9.69], [4.401, 7.62, 5.247], [2.312, 8.982, 5.824], [0.42, 6.954, 6.961], [1.907, 7.724, 12.697], [8.428, 6.353, 7.459], [4.223, 2.963, 9.515], [5.656, 6.439, 7.27], [0.117, 9.465, 12.065], [4.059, 3.789, 8.122], [3.057, 2.226, 11.435], [3.368, 1.593, 9.945], [7.224, 3.259, 9.355], [4.502, 2.638, 5.731], [7.608, 0.792, 7.662], [0.862, 3.185, 7.659], [8.03, 2.126, 8.534], [7.429, 7.682, 10.802], [7.14, 2.86, 17.894], [0.968, 5.043, 10.082], [9.959, 5.845, 7.7], [2.048, 3.235, 6.558], [8.827, 8.401, 10.441], [10.395, 0.1, 8.095], [6.82, 7.012, 9.483], [1.39, 3.783, 9.085], [3.802, 5.15, 5.926], [4.432, 9.652, 9.803], [3.773, 1.539, 12.717], [8.996, 0.065, 7.233], [1.5, 2.25, 11.823], [4.451, 5.01, 13.764], [0.916, 9.347, 7.834], [0.698, 3.402, 12.632], [5.794, 2.637, 9.756], [6.365, 8.78, 11.319], [6.688, 1.162, 6.346], [2.091, 6.15, 10.438], [2.917, 7.122, 7.442], [5.548, 6.127, 14.28], [4.072, 2.468, 20.619], [9.454, 10.262, 19.809], [2.237, 9.142, 17.711], [6.8, 0.301, 24.816], [5.657, 1.751, 16.901], [6.758, 2.696, 15.343], [8.729, 6.077, 23.176], [6.742, 0.588, 18.727], [3.413, 9.771, 15.121], [9.994, 4.037, 22.434], [9.006, 0.62, 14.134], [0.763, 9.684, 19.049], [0.165, 3.948, 18.44], [8.974, 5.082, 17.847], [2.933, 1.932, 19.043], [5.822, 4.336, 18.694], [0.259, 2.422, 21.448], [5.327, 5.877, 23.685], [8.369, 0.196, 16.536], [5.615, 2.466, 21.971], [3.153, 7.3, 16.396], [3.64, 9.468, 23.644], [5.715, 10.024, 20.098], [10.403, 5.986, 21.847], [7.666, 7.655, 22.47], [4.374, 5.02, 20.174], [0.049, 7.783, 18.122], [7.821, 8.08, 17.834], [6.712, 4.878, 24.659], [5.122, 3.666, 13.345], [0.432, 7.578, 22.94], [5.56, 9.92, 23.625], [4.844, 7.021, 19.978], [2.709, 6.86, 19.259], [7.473, 2.744, 22.726], [6.417, 5.987, 21.995], [6.594, 3.635, 20.483], [6.398, 8.342, 20.868], [2.051, 2.54, 22.56], [3.966, 10.416, 20.882], [2.804, 0.612, 22.388], [6.125, 7.948, 23.796], [6.414, 5.052, 16.687], [8.839, 6.785, 18.936], [1.639, 3.499, 20.044], [6.445, 0.333, 22.008], [4.685, 4.164, 22.662], [5.632, 10.362, 16.188], [3.573, 6.608, 24.188], [3.027, 4.234, 21.45], [3.893, 7.482, 21.591], [7.256, 9.044, 16.282], [8.608, 9.334, 23.087], [9.952, 0.869, 22.531], [3.948, 0.567, 17.907], [8.964, 2.464, 24.765], [8.911, 5.389, 15.159], [1.9, 5.703, 22.153], [4.52, 1.354, 23.212], [8.146, 3.937, 16.32], [1.153, 1.407, 15.153], [8.242, 0.993, 23.646], [4.855, 8.704, 18.716], [10.262, 9.308, 21.873], [8.366, 4.12, 23.861], [1.013, 8.494, 20.524], [1.548, 0.85, 20.201], [4.754, 6.042, 18.054], [2.523, 7.736, 22.943], [1.518, 9.667, 22.692], [8.737, 1.166, 18.4], [2.42, 3.021, 15.621], [6.947, 5.962, 19.555], [9.675, 2.536, 19.695], [4.489, 0.312, 13.982], [9.959, 7.137, 13.273], [0.073, 0.304, 17.435], [1.417, 3.745, 14.028], [4.898, 6.178, 16.196], [7.23, 2.17, 12.738], [1.79, 6.967, 17.763], [6.407, 0.036, 13.738], [10.308, 0.265, 15.514], [1.284, 5.24, 17.26], [1.793, 2.717, 17.531], [6.479, 3.248, 13.861], [4.222, 9.593, 12.543], [7.633, 6.608, 11.964], [8.277, 6.456, 13.779], [9.073, 7.512, 20.945], [9.593, 2.708, 17.032], [3.971, 9.263, 16.939], [4.45, 3.071, 17.906], [10.305, 5.479, 19.88], [5.451, 8.0, 16.205], [6.827, 5.092, 20.86], [7.796, 8.005, 14.685]]}, "structure_after_r2SCAN": {"cell_angstrom": [10.5, 10.5, 30.0], "elements": "Si O O Si Si Si Si O O Si Si O Si O O O O O O Si O O Si O O O O Si O Si O Si O O O O O O Si O O O Si O Si O Si Si O Si O Si Si O O Si O O O O O O O Si O Si O O O O O O O O O O Hf O O O O O O Hf Hf O Hf Hf Hf Hf O Hf O O Hf Hf Hf O O O O O O Hf Hf O O O O O O O Hf O O Hf O O O O O Hf O Hf O O O O O O O Hf O Hf O Hf Hf O O O Hf O Hf Hf O O Nb O O O Nb O Nb O Nb O O Be O O Nb O O Nb O O O Be O", "tags": "1110011111001010100011011001101010001010101110000111001010011011011101011112112112111111121112112111212211211121221112212111221212211211211122111111111111111111111111111", "positions_angstrom": [[7.701, 0.641, 13.021], [3.627, 3.652, 10.882], [4.102, 7.414, 11.126], [3.596, 3.694, 6.575], [5.059, 10.08, 8.394], [8.191, 3.386, 12.242], [2.78, 6.733, 11.726], [8.251, 0.144, 11.596], [9.627, 2.887, 12.744], [0.517, 8.402, 13.146], [6.963, 6.134, 8.162], [6.933, 4.547, 8.452], [9.451, 9.783, 10.932], [4.485, 0.013, 5.184], [3.973, 1.864, 15.275], [4.47, 0.942, 7.698], [0.415, 9.147, 14.623], [0.477, 1.61, 7.842], [4.698, 9.013, 7.247], [1.615, 8.083, 7.033], [3.211, 5.559, 12.729], [10.248, 5.814, 9.291], [4.222, 6.594, 6.528], [0.459, 4.608, 11.526], [8.066, 3.66, 10.671], [10.227, 4.294, 7.184], [6.672, 10.283, 8.561], [4.795, 8.853, 11.2], [3.64, 4.74, 15.203], [5.058, 1.201, 6.181], [7.584, 4.411, 13.335], [3.952, 9.093, 5.783], [10.056, 0.065, 9.678], [4.401, 7.62, 5.247], [2.312, 8.982, 5.824], [0.42, 6.954, 6.961], [1.913, 7.781, 12.631], [8.428, 6.353, 7.459], [4.205, 2.939, 9.503], [5.656, 6.439, 7.27], [0.081, 9.505, 12.048], [4.059, 3.789, 8.122], [3.009, 2.185, 11.392], [3.339, 1.567, 9.898], [7.206, 3.254, 9.35], [4.502, 2.638, 5.731], [7.608, 0.792, 7.662], [0.862, 3.185, 7.659], [8.03, 2.126, 8.534], [7.45, 7.626, 10.799], [7.079, 2.851, 17.762], [0.954, 5.048, 10.059], [9.959, 5.845, 7.7], [2.048, 3.235, 6.558], [8.829, 8.38, 10.436], [10.395, 0.1, 8.095], [6.807, 7.022, 9.466], [1.39, 3.783, 9.085], [3.802, 5.15, 5.926], [4.48, 9.637, 9.818], [3.706, 1.495, 12.67], [8.996, 0.065, 7.233], [1.444, 2.222, 11.753], [4.364, 4.982, 13.668], [0.916, 9.347, 7.834], [0.656, 3.379, 12.562], [5.778, 2.619, 9.739], [6.383, 8.686, 11.382], [6.688, 1.162, 6.346], [2.059, 6.174, 10.388], [2.917, 7.122, 7.442], [5.432, 6.135, 14.151], [3.931, 2.46, 20.498], [9.317, 10.258, 19.664], [2.106, 9.104, 17.588], [6.666, 0.307, 24.659], [5.567, 1.724, 16.814], [6.651, 2.641, 15.254], [8.596, 6.083, 23.019], [6.602, 0.57, 18.541], [3.279, 9.76, 15.025], [9.86, 4.043, 22.278], [8.961, 0.61, 14.024], [0.626, 9.664, 18.905], [0.053, 3.942, 18.291], [8.844, 5.047, 17.715], [2.815, 1.908, 18.932], [5.754, 4.327, 18.538], [0.134, 2.428, 21.306], [5.194, 5.883, 23.528], [8.285, 0.169, 16.411], [5.473, 2.493, 21.835], [3.067, 7.283, 16.287], [3.507, 9.475, 23.487], [5.596, 10.029, 19.962], [10.273, 5.993, 21.691], [7.533, 7.661, 22.313], [4.271, 5.004, 20.017], [-0.077, 7.778, 17.968], [7.712, 8.056, 17.652], [6.578, 4.885, 24.502], [5.061, 3.655, 13.238], [0.298, 7.584, 22.783], [5.426, 9.926, 23.468], [4.75, 6.998, 19.846], [2.581, 6.797, 19.083], [7.34, 2.75, 22.569], [6.278, 5.996, 21.827], [6.477, 3.633, 20.338], [6.274, 8.352, 20.719], [1.918, 2.546, 22.404], [3.838, 10.408, 20.718], [2.67, 0.618, 22.231], [5.992, 7.954, 23.639], [6.34, 5.044, 16.527], [8.724, 6.771, 18.78], [1.521, 3.499, 19.899], [6.312, 0.339, 21.851], [4.552, 4.17, 22.505], [5.498, 10.356, 16.028], [3.44, 6.615, 24.031], [2.897, 4.254, 21.286], [3.772, 7.45, 21.441], [7.155, 9.044, 16.114], [8.475, 9.341, 22.93], [9.819, 0.875, 22.374], [3.811, 0.536, 17.773], [8.831, 2.47, 24.608], [8.984, 5.415, 15.105], [1.767, 5.709, 21.996], [4.387, 1.361, 23.055], [8.064, 3.93, 16.14], [1.093, 1.411, 15.044], [8.108, 0.999, 23.489], [4.737, 8.683, 18.583], [10.131, 9.32, 21.734], [8.233, 4.126, 23.704], [0.883, 8.483, 20.38], [1.422, 0.836, 20.08], [4.683, 6.035, 17.915], [2.39, 7.742, 22.786], [1.385, 9.673, 22.535], [8.62, 1.176, 18.25], [2.342, 3.021, 15.545], [6.846, 5.959, 19.419], [9.572, 2.529, 19.533], [4.431, 0.282, 13.96], [9.988, 7.144, 13.2], [-0.017, 0.343, 17.325], [1.368, 3.746, 13.946], [4.816, 6.185, 16.06], [7.17, 2.16, 12.673], [1.653, 6.934, 17.6], [6.372, 0.008, 13.682], [10.245, 0.278, 15.415], [1.167, 5.205, 17.067], [1.69, 2.697, 17.428], [6.382, 3.197, 13.799], [4.219, 9.556, 12.525], [7.698, 6.476, 11.884], [8.33, 6.438, 13.717], [8.939, 7.503, 20.783], [9.497, 2.697, 16.848], [3.854, 9.24, 16.839], [4.369, 3.038, 17.814], [10.221, 5.492, 19.71], [5.358, 8.005, 16.07], [6.709, 5.09, 20.714], [7.754, 7.982, 14.558]]}, "run_times": ["melt and quench of 2 cells with the learned potential PET-MAD, 64 runs (169 atoms): 3,645 to 6,798 s each on 4 vCPUs (AMD EPYC).", "r²SCAN relaxation, 128 runs (169 atoms): 113 to 1,267 s each on 16 vCPUs (AMD EPYC, Intel Xeon).", "HSE06 single point, 4 runs (169 atoms): 490 to 841 s each on 16 vCPUs (AMD EPYC, Intel Xeon)."]}